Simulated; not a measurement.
{"title": "A matched pair for the selective deposition of Mo: MoO₂(acac)₂, with BuSH as the inhibitor, on Mo(110) and on Si₃N₄", "precursor": "MoO₂(acac)₂ [bis(acetylacetonato)dioxomolybdenum]", "inhibitor": "BuSH [butanethiol]", "co-reactant": "H₂ [hydrogen]", "series": ["Selective deposition: each precursor, after BuSH [butanethiol], on two surfaces. The first is bare Mo(110), and the second is amorphous Si₃N₄ with 4.3 NH₂ and 4.3 NH per nm²", "Selective deposition: MoO₂(acac)₂ [bis(acetylacetonato)dioxomolybdenum], after each inhibitor, on two surfaces. The first is bare Mo(110), and the second is amorphous Si₃N₄ with 4.3 NH₂ and 4.3 NH per nm²"], "method": "Plane-wave PAW DFT, on periodic slabs. Learned potentials quenched any glass and proposed the poses and paths, and r²SCAN+rVV10 refined the lowest, so it gives the structures, bond lengths and charges. The other functionals' energies are single points on those structures, with hybrids only where the slab has a gap. A lower pose or path may exist, and only a few sorts of first reaction were searched. On a layer those were up to three sorts at what is left of the surface, and one attack on the inhibitor.", "known_errors": "Such calculations failed our test of whether they predict a measured selectivity. A kinetic rule, which we fixed beforehand, turned their energies into a call of growth on one surface, on the other, or with no selectivity. It was right for 22 of 50 published cases (44%), where always saying “no selectivity” is right for 25. Of the 25 selective cases it got 6 and had 3 backwards, and it called 9 of the other 25 selective. Where all the functionals agreed it was right for 19 of 38. On 24 further cases it got 11, as does that same guess. This tests the slabs, the energies and that rule together, and says nothing of any one energy's accuracy. The simpler comparisons of rates that are given here weren't tested themselves, and neither they nor the methods' agreement should be read as a forecast of whether or where a film grows. Each surface is one small, ideal patch, which is taken to stay as it is. A rate is that of the most reactive site that was found, however scarce, so a face with few such sites can seem as reactive as one with many. Steps, grain boundaries, dirt, later reactions, the precursor's decomposition in the gas and the growth of nuclei are left out, so a ratio of first steps' rates isn't a film's selectivity. This method's transition states missed our check against measurements: r²SCAN+rVV10 put 18 of 19, mostly of small molecules on silicon and metals, lower against the gas than experiments do, and was off by 0.38 eV on average (76% of their mean size, or 3.7 decades in a rate at 250 °C), and rev-vdW-DF2 by 0.30 eV (59%). A second check judged r²SCAN+rVV10's mean errors by pass marks that we fixed beforehand. Its measurements are mostly of small molecules, and its desorptions mostly of weakly bound ones, near 200 K. The 55 free-energy barriers to desorption from metals were 22% off, mostly too high, which passes, but is no better than guessing one value for all (rev-vdW-DF2 was 30% off, mostly too low, and misses). Without Au and Ag r²SCAN+rVV10's error is 32%, which would miss. The 31 on bare oxides and graphite were 18% off, which passes (rev-vdW-DF2 was 29% off, and misses). The 20 prefactors of desorption were 1.5 decades off, mostly too high, which only just passes, but is no better than guessing one value for all. The 16 free-energy barriers to a first reaction on metals were 26% off, mostly too low, which misses (rev-vdW-DF2 was 26% off, mostly too low, and misses). The 14 free-energy barriers to a layer's decomposition on metals were 51% off, mostly too high, which misses, and is no better than guessing one value for all (rev-vdW-DF2 was 50% off, and misses). The worst was four times too high, in a perfect layer that left its fragments no free site, and 3 more layers gave no value. The 10 chances that a precursor reacts at a collision were 4.2 decades off, too high in 8, which misses, and is no better than guessing one value for all (rev-vdW-DF2 was 4.0 decades off, too high in 8, and misses). About half of those references are our estimates from the dose that saturates a face, whereas the calculation is for its best site. The 12 chances that H₂ or CH₄ reacts at a collision with a metal were 1.6 decades off, too high in 12, which passes (rev-vdW-DF2 was 1.0 decades off, too high in 10, and passes). The 43 full layers' densities were 27% off, which misses. On metals the outcome was right for 42 of 43 molecules that react on heating, and 18 of 27 that leave whole, which misses. Another 5 of its slowest cases hadn't ended. No rate was checked for a precursor of Mo, Ru or Hf, on a native oxide, or for any precursor on a layer. The Si₃N₄ slab isn't in its lowest form. The values here count from the slab as it was prepared, unless they say otherwise.", "definitions": "Energies are electronic ones, in eV, with no zero-point term. A binding energy, a top and a reaction energy count from the surface and the molecule apart, and are negative where they lie lower. A reaction's top is its highest saddle, or what stands in for one, and its products may lie higher still. Its barrier is that top above the whole molecule's bound state, as it's given. No barrier was searched between that state and the gas or a path's start, so the desorption barrier is taken as the binding's size. A reaction's values are those of the site where its path was followed, and its product may lie lower at another. A table of the fastest reaction's rates takes each method's own fastest at each temperature. But on a layer each reaction's way in from the gas was followed too, and gives the top where it's the harder step. A layer's loss counts from the intact layer, with any co-reactant apart. It's that of one of the better-held molecules, so a weaker one may go sooner, and the last ones later. A method that has no value for it is given r²SCAN+rVV10's in the fates. Those and the uptakes are a freshly dosed layer's, before any co-reactant. A star marks what is bound to the surface, and ·H a molecule or ligand that has taken up a hydrogen.", "rates": {"about": "Rates are by transition-state theory, from each named method's energies on r²SCAN+rVV10's structures, with a value for each temperature. The spread is the range of the methods' logarithms. rev-vdW-DF2 and optB88-vdW are close kin, so their agreement shows little. Gases are ideal, with their translation, rigid rotation, symmetry number and spin. Calculated vibrations are r²SCAN+rVV10's harmonic ones, of the whole molecule and of the surface's light atoms that it engages. A small imaginary one counts as real, and any under 50 cm⁻¹ is raised to that. Estimated vibrations come from a rule of ours, which turns a gas's rigid motions into soft vibrations and is fitted to calculated ones, so their prefactors are only typical ones. On 919 calculated states, most of them outside that fit, it misses the free energy's thermal part by 12% on average (about 13-fold in a rate at 280 °C), and by far more with bulky ligands, so it's shifted to match a like calculated state where there is one. For a bulky precursor that is bonded or reacting on an insulator's layer, that shift instead comes from fits of ours to how tightly its structure is held, made on about 4,000 calculated states. With each face left out in turn, they miss those states' thermal part by 5% on average (about threefold in a rate at 250 °C). They're less sure in the most crowded states, and at a top that is no saddle. On a conductor's layer the same fits are used, and are less sure, since they were made on insulators. They're corrected there by half of their mean miss on the clean face, for that precursor or else for others. Every site is taken to cover 0.2 nm², to match the calculated one, to ignore its neighbours and to trap each molecule that strikes it while it's empty. Desorption follows from that by detailed balance. “At once” marks a constant over kT/h, about 10¹³ s⁻¹, where this theory fails and no spread is given. A reaction's rate is how fast an unreacted site is converted for good, if that were its only reaction. A product can fall back until its by-product leaves, or until a further step uses it up, which is assumed to take a second. Only the time that a site spends unreacted is counted, so a rate can exceed that step's. A layer's group that leaves as a molecule counts as lost only once it's in the gas. An H atom that splits off an arriving molecule on a metal is assumed not to return. The rate includes the wait for a molecule, so it can't exceed the collisions, and methods that all reach that limit may still differ on the barrier. Tunnelling, other conformers and a weakly bound molecule's free gliding are left out, so the spread isn't the whole error. These are single steps on an ideal face, and not rates of growth.", "celsius": [150, 250, 350], "pressures_Pa": {"precursor": 10, "inhibitor": 100, "co-reactant": 100}}, "surfaces": {"Mo(110)": {"is": "bare Mo(110)", "work_function_eV": {"r²SCAN+rVV10": 4.75}}, "Si₃N₄": {"is": "amorphous Si₃N₄ with 4.3 NH₂ and 4.3 NH per nm²", "note": "This is one patch of 1.2 nm² of one glass, whose sites differ from each other and from other patches'. Its top has tetrahedra that share an edge, which may be unusually reactive.", "slab's_band_edges_from_the_vacuum_eV": {"r²SCAN+rVV10": {"highest_filled": -4.53, "lowest_empty": -0.76}, "HSE06-D3(BJ)": {"highest_filled": -5.15, "lowest_empty": -0.75}}}}, "precursor_on_the_clean_surfaces": {"Mo(110)": {"cell": "1.54 nm², 88 atoms before the gas, 3×3 k-points and 540 eV", "doubts": ["Some of these results are doubtful; see the notes after them."], "whole_molecule": {"held_by": "3 bonds between its Mo and the face's Mo, 7 bonds between its O and the face's Mo and 4 bonds between its C and the face's Mo", "shortest_distances_Å": {"its Mo to the face's Mo": 2.65, "its O to the face's Mo": 2.0, "its C to the face's Mo": 2.25}, "its_most_stretched_bond": "Mo–O, by 22%", "bader_charge_of_the_bound_molecule_e": -2.66, "binding_energy_eV": {"r²SCAN+rVV10": -6.31, "rev-vdW-DF2": -5.73, "optB88-vdW": -5.69, "spread": "0.62 eV (10%)"}, "vibrations": "calculated", "desorption": {"log10_prefactor_per_second_at_250_C": 22.5, "log10_rate_constant_per_second": {"r²SCAN+rVV10": [-52.9, -38.5, -28.7], "rev-vdW-DF2": [-46.1, -32.9, -24.1], "optB88-vdW": [-45.5, -32.5, -23.7], "spread": [7.4, 6.0, 5.0]}}}, "fastest_reaction_by_r²SCAN+rVV10_at_250_C": {"equation": "MoO₂(acac)₂ → C₁₀H₁₃MoO₆* + H*, by C–H scission", "doubts": ["Some of these results are doubtful; see the notes after them."], "sort": "scission of one of its C–H bonds", "lengths_at_its_top_Å": {"C–H, parting": 1.47}, "bader_charge_of_the_gas's_atoms_at_its_end_e": -3.12, "reaction_energy_eV": {"r²SCAN+rVV10": -7.45, "rev-vdW-DF2": -6.67, "optB88-vdW": -6.62, "spread": "0.83 eV (11%)"}, "vibrations": "calculated", "notes_on_the_results": {"doubts": ["Its reaction energy is that of a lower form of the product, to which no way was calculated."]}}, "other_reactions": [{"equation": "MoO₂(acac)₂ → MoO(acac)₂* + O*", "doubts": ["Some of these results are doubtful; see the notes after them."], "r²SCAN+rVV10": {"reaction_energy_eV": -7.48}, "notes_on_the_results": {"doubts": ["Another proposed path, which might be lower, came to nothing in DFT.", "Its top has no imaginary vibration among the atoms that were moved, so it's very flat, or needs more of the face to move.", "One of its bonds parts where no saddle was located, so its saddle is that of another stage.", "In its product's settled form a further bond (Mo–O) is 33% longer than in the gas, and so has all but parted.", "Its reaction energy is that of a lower form of the product, to which no way was calculated."]}}], "notes_on_the_results": {"doubts": ["The bound molecule has a bond far longer than in the gas (Mo–O, by 22%), so it's only loosely called whole.", "One of its paths starts from a minimum at about -6.7 eV in r²SCAN+rVV10, which lies below the bound molecule but wasn't counted as whole. A molecule that settles there is held more firmly, and may face higher barriers, than is given."]}}, "Si₃N₄": {"cell": "2.33 nm², 210 atoms before the gas, 1×1 k-points and 540 eV", "doubts": ["Some of these results are doubtful; see the notes after them."], "whole_molecule": {"held_by": "1 hydrogen bond between its O and the face's H", "shortest_distances_Å": {"its O to the face's H": 2.16}, "bader_charge_of_the_bound_molecule_e": -0.04, "binding_energy_eV": {"r²SCAN+rVV10": -1.21, "rev-vdW-DF2": -1.01, "optB88-vdW": -1.36, "HSE06-D3(BJ)": -1.36, "spread": "0.35 eV (29%)"}, "vibrations": "calculated", "desorption": {"log10_prefactor_per_second_at_250_C": 19.5, "log10_rate_constant_per_second": {"r²SCAN+rVV10": [6.3, 8.9, 10.6], "rev-vdW-DF2": [8.6, 10.7, 12.1], "optB88-vdW": [4.5, 7.4, 9.3], "HSE06-D3(BJ)": [4.5, 7.4, 9.3], "spread": [4.1, 3.3, 2.8]}}}, "fastest_reaction_by_r²SCAN+rVV10_at_250_C": {"equation": "N–H* + MoO₂(acac)₂ → N–MoO₂(acac)* + Hacac", "doubts": ["Some of these results are doubtful; see the notes after them."], "sort": "exchange of its acac with the face's N–H", "lengths_at_its_top_Å": {"N–H, parting": 1.5, "H–O, forming": 1.1, "Mo–N, forming": 2.06}, "reaction_energy_with_the_by_product_in_the_gas_eV": {"r²SCAN+rVV10": -0.03, "rev-vdW-DF2": -0.05, "optB88-vdW": -0.16, "HSE06-D3(BJ)": -0.38, "ωB97M-V": -0.02, "spread": "0.36 eV"}, "the_same_with_the_product_settled_to_a_lower_form_which_the_rates_do_not_use_eV": {"r²SCAN+rVV10": -0.21, "rev-vdW-DF2": -0.21, "optB88-vdW": -0.33, "HSE06-D3(BJ)": -0.59, "ωB97M-V": -0.25, "spread": "0.38 eV (181%)"}, "desorption_barrier_of_the_by_product_eV": {"r²SCAN+rVV10": 0.81, "rev-vdW-DF2": 0.62, "optB88-vdW": 0.84, "HSE06-D3(BJ)": 0.69, "ωB97M-V": 0.86, "spread": "0.24 eV (30%)"}, "vibrations": "calculated", "log10_prefactor_per_second_at_250_C": 12.6, "notes_on_the_results": {"doubts": ["Another proposed path, which might be lower, came to nothing in DFT."]}}, "other_reactions": [{"equation": "N–H* + MoO₂(acac)₂ → N–MoO(OH)(acac)₂*", "doubts": ["Some of these results are doubtful; see the notes after them."], "r²SCAN+rVV10": {"reaction_energy_eV": -0.7}, "notes_on_the_results": {"doubts": ["At 250 °C its product mostly falls back.", "Its reaction energy is that of a lower form of the product, to which no way was calculated."]}}], "notes_on_the_results": {"doubts": ["D3's coefficients for Mo switch near these structures, by a step of about 0.13 eV for each such atom, so HSE06-D3(BJ)'s values are less sure."]}}}, "inhibitor_on_the_clean_surfaces": {"Mo(110)": {"cell": "1.12 nm², 64 atoms before the gas, 3×3 k-points and 510 eV", "whole_molecule": {"held_by": "2 bonds between its S and the face's Mo", "shortest_distances_Å": {"its S to the face's Mo": 2.42}, "bader_charge_of_the_bound_molecule_e": -0.24, "binding_energy_eV": {"r²SCAN+rVV10": -2.05, "rev-vdW-DF2": -1.85, "optB88-vdW": -1.84, "spread": "0.21 eV (10%)"}, "vibrations": "calculated", "desorption": {"log10_prefactor_per_second_at_250_C": 18.1, "log10_rate_constant_per_second": {"r²SCAN+rVV10": [-5.5, -0.9, 2.1], "rev-vdW-DF2": [-3.1, 1.0, 3.7], "optB88-vdW": [-2.9, 1.1, 3.8], "spread": [2.6, 2.0, 1.7]}}}, "fastest_reaction_by_r²SCAN+rVV10_at_250_C": {"equation": "BuSH → SBu* + H*, by S–H scission", "sort": "scission of its S–H bond", "lengths_at_its_top_Å": {"S–H, parting": 1.41}, "bader_charge_of_the_gas's_atoms_at_its_end_e": -1.1, "vibrations": "calculated", "log10_prefactor_per_second_at_250_C": 12.3}, "other_reactions": [{"equation": "BuSH → C₄H₉S* + H*"}, {"equation": "BuSH → C₄H₉S* + H*, by C–H scission"}]}, "Si₃N₄": {"cell": "1.16 nm², 105 atoms before the gas, 1×1 k-points and 510 eV", "whole_molecule": {"held_by": "1 hydrogen bond between its H and the face's N and 1 hydrogen bond between its S and the face's H", "shortest_distances_Å": {"its H to the face's N": 2.03, "its S to the face's H": 2.5}, "bader_charge_of_the_bound_molecule_e": -0.04, "binding_energy_eV": {"r²SCAN+rVV10": -0.77, "rev-vdW-DF2": -0.71, "optB88-vdW": -0.87, "HSE06-D3(BJ)": -0.88, "ωB97M-V": -0.77, "spread": "0.17 eV (22%)"}, "vibrations": "calculated", "desorption": {"log10_prefactor_per_second_at_250_C": 17.4, "log10_rate_constant_per_second": {"r²SCAN+rVV10": [9.4, 10.9, 11.9], "rev-vdW-DF2": [10.1, 11.5, 12.4], "optB88-vdW": [8.2, 9.9, 11.1], "HSE06-D3(BJ)": [8.0, 9.8, 11.0], "ωB97M-V": [9.4, 10.9, 11.9], "spread": [2.1, 1.7, 1.4]}}}, "fastest_reaction_by_r²SCAN+rVV10_at_250_C": {"equation": "NH₂* + BuSH → SBu* + NH₃", "sort": "condensation of its S–H with the face's N–H group", "lengths_at_its_top_Å": {"S–H, parting": 2.42, "H–N, forming": 1.02, "Si–S, forming": 2.84}, "reaction_energy_with_the_by_product_in_the_gas_eV": {"r²SCAN+rVV10": -0.19, "rev-vdW-DF2": -0.22, "optB88-vdW": -0.29, "HSE06-D3(BJ)": -0.34, "ωB97M-V": -0.2, "spread": "0.15 eV (79%)"}, "the_same_with_the_product_settled_to_a_lower_form_which_the_rates_do_not_use_eV": {"r²SCAN+rVV10": -0.32, "rev-vdW-DF2": -0.33, "optB88-vdW": -0.42, "HSE06-D3(BJ)": -0.46, "ωB97M-V": -0.36, "spread": "0.14 eV (44%)"}, "desorption_barrier_of_the_by_product_eV": {"r²SCAN+rVV10": 0.54, "rev-vdW-DF2": 0.51, "optB88-vdW": 0.57, "HSE06-D3(BJ)": 0.56, "ωB97M-V": 0.55, "spread": "0.06 eV (11%)"}, "vibrations": "calculated", "log10_prefactor_per_second_at_250_C": 11.6}, "other_reactions": [{"equation": "BuSH → SBu* + H*, by S–H scission, opening one of the face's Si–N bonds", "notes_on_the_results": {"doubts": ["At 250 °C its product mostly falls back."]}}]}}, "inhibitor_layers": {"Mo(110)": {"form": "a layer of C₄H₉S from BuSH, held by S–Mo bonds (BuSH → C₄H₉S* + ½ H₂)", "molecules_in_the_cell": 9, "molecules_per_nm2": 5.9, "height_Å": 7.8, "bonds_to_the_face": {"S–Mo": {"for_each_molecule": 3.0, "mean_Å": 2.52}}, "share_of_the_face_hidden_from_above": 1.0, "widest_opening_from_above_Å": 0.0, "widest_opening_with_one_missing_Å": 0.5, "energy_of_adding_the_first_eV": {"r²SCAN+rVV10": -3.02, "rev-vdW-DF2": -2.81, "optB88-vdW": -2.8, "spread": "0.22 eV (7%)"}, "loss_by_heat": {"equation": "C₄H₉S* → C₄H₉* + S*", "doubts": ["Some of these results are doubtful; see the notes after them."], "reaction_energy_eV": {"r²SCAN+rVV10": -0.21, "rev-vdW-DF2": -0.24, "optB88-vdW": -0.14, "spread": "0.10 eV (48%)"}, "vibrations": "calculated and estimated", "notes_on_the_results": {"doubts": ["By r²SCAN+rVV10 at 250 °C its product mostly falls back, so its rate of crossing is an upper limit on its decomposing by this path.", "In C₄H₉S* → C₄H₉* + S* nothing was followed to the gas. Its products were reached by no joined path, and may still lie far above their lowest places. So the molecule may decompose nearly as fast as it crosses that top.", "Its reaction energy is that of a lower form of the product, to which no way was calculated.", "The layer is crowded, in that its weakest molecule gains 0.7 eV less than a lone one in r²SCAN+rVV10. Any one molecule's loss can relieve that, so a fast loss may only thin the layer."]}}, "loss_by_H₂": {"equation": "C₄H₉S* + H₂ → BuSH + H*", "doubts": ["Some of these results are doubtful; see the notes after them."], "reaction_energy_with_the_by_product_in_the_gas_eV": {"r²SCAN+rVV10": 1.88, "rev-vdW-DF2": 1.78, "optB88-vdW": 2.0, "spread": "0.22 eV (12%)"}, "vibrations": "calculated", "log10_rate_per_molecule_per_second": {"r²SCAN+rVV10": [-17.1, -10.2, -5.9], "rev-vdW-DF2": [-13.7, -7.8, -4.8], "optB88-vdW": [-15.5, -9.7, -6.6], "spread": [3.4, 2.4, 1.8]}, "notes_on_the_results": {"doubts": ["Its path passes through a minimum at -1.18 eV in r²SCAN+rVV10, and its rate includes the wait there, with another state's vibrations standing in for that minimum's.", "Its saddle is that of one stage of the reaction, and wasn't joined to the reactants and the product, so a higher one may lie on the way.", "The saddle relaxes back to a split H₂, whose energy is known only in r²SCAN+rVV10. The other methods' rates shift that by their median difference in 35 like losses on this face.", "This is of H₂'s binding. No bound state of the whole molecule was found.", "The layer is crowded, in that its weakest molecule gains 0.7 eV less than a lone one in r²SCAN+rVV10. Any one molecule's loss can relieve that, so a fast loss may only thin the layer."]}}}, "Si₃N₄": {"height_Å": 4.0, "bonds_to_the_face": {"S–Si": {"for_each_molecule": 1.0, "mean_Å": 2.16}}, "share_of_the_face_hidden_from_above": 0.75, "widest_opening_with_one_missing_Å": 5.9, "face's_protons_left_in_the_cell": {"N–H": 9}, "energy_of_adding_the_first_eV": {"r²SCAN+rVV10": -0.42, "rev-vdW-DF2": -0.42, "optB88-vdW": -0.54, "HSE06-D3(BJ)": -0.61, "ωB97M-V": -0.45, "spread": "0.19 eV (45%)"}, "notes_on_the_results": {"doubts": ["By r²SCAN+rVV10 this form wouldn't be taken up in 100 s at 100 Pa and then stay for a second, between 100 and 300 °C, so the layer may not form."]}}}, "precursor_on_a_full_layer": {"Mo(110)": {"note": "These take the layer as given, though r²SCAN+rVV10 doesn't show it to stay at 150 or 250 or 350 °C.", "cell": "1.54 nm², with 214 atoms in the slab and its layer, 2×2 k-points and a cutoff of 540 eV", "whole_molecule": {"held_by": "no bond or hydrogen bond, going by distances", "shortest_distances_Å": {"its O to an inhibitor's H": 2.29}, "height_of_its_Mo_above_the_undisturbed_layer's_highest_heavy_atom_Å": 2.8, "bader_charge_of_the_bound_molecule_e": -0.27, "binding_energy_eV": {"r²SCAN+rVV10": -0.81, "rev-vdW-DF2": -0.69, "optB88-vdW": -0.94, "spread": "0.25 eV (31%)"}, "vibrations": "estimated", "desorption": {"log10_prefactor_per_second_at_250_C": 18.6, "log10_rate_constant_per_second": {"r²SCAN+rVV10": [10.2, 11.8, 12.9], "rev-vdW-DF2": [11.7, "at once", "at once"], "optB88-vdW": [8.7, 10.6, 11.8], "spread": [3.0, null, null]}}}}, "Si₃N₄": "It wasn't calculated, since this layer isn't shown to stay at any of these temperatures, by any of the methods."}, "precursor_on_a_layer_with_one_molecule_missing": {"Mo(110)": {"note": "These take the layer as given, though r²SCAN+rVV10 doesn't show it to stay at 150 or 250 or 350 °C.", "cell": "1.54 nm², with 200 atoms in the slab and its layer, 2×2 k-points and a cutoff of 540 eV", "whole_molecule": {"held_by": "no bond or hydrogen bond, going by distances", "shortest_distances_Å": {"its O to an inhibitor's H": 2.39}, "height_of_its_Mo_above_the_undisturbed_layer's_highest_heavy_atom_Å": 1.7, "bader_charge_of_the_bound_molecule_e": -0.34, "binding_energy_eV": {"r²SCAN+rVV10": -0.86, "rev-vdW-DF2": -0.67, "optB88-vdW": -0.99, "spread": "0.32 eV (37%)"}, "vibrations": "estimated", "desorption": {"log10_prefactor_per_second_at_250_C": 18.6, "log10_rate_constant_per_second": {"r²SCAN+rVV10": [9.6, 11.3, 12.5], "rev-vdW-DF2": [11.9, "at once", "at once"], "optB88-vdW": [8.1, 10.1, 11.4], "spread": [3.8, null, null]}}}, "fastest_reaction_by_r²SCAN+rVV10_at_250_C": {"equation": "MoO₂(acac)₂ → C₁₀H₁₃MoO₆* + H*, by C–H scission", "doubts": ["Some of these results are doubtful; see the notes after them."], "sort": "scission of one of its C–H bonds", "lengths_at_its_top_Å": {"C–H, parting": 1.58}, "reaction_energy_eV": {"r²SCAN+rVV10": -0.14, "rev-vdW-DF2": 0.23, "optB88-vdW": -0.17, "spread": "0.40 eV (286%)"}, "vibrations": "estimated", "log10_prefactor_per_second_at_250_C": 9.1, "notes_on_the_results": {"doubts": ["By r²SCAN+rVV10 at 250 °C its H could return within a second, so its rate holds only if that H is carried off.", "Its saddle wasn't followed down to the reactants and the products.", "Its product has a MoC₁₀H₁₃O₆ with no bond to the face or the layer. Whether that would stay wasn't calculated."]}}}, "Si₃N₄": "It wasn't calculated, since this layer isn't shown to stay at any of these temperatures, by any of the methods."}, "comparison": {"about": "These are calculated steps on ideal slabs, and no forecast of whether or where a film grows, even where the methods agree. A rule that we built on such steps called 22 of 50 published cases of selective deposition rightly (44%), where always saying “no selectivity” gets 25. What follows comes from the same states as the rates above. The precursor's uptake is how often an empty site gains it for at least a second. Where the bound molecule stays that long, every collision is assumed to count, less any that a calculated saddle before that state turns back. Otherwise it's the collisions times the chance of its likeliest reaction that leaves its central atom there. It has a range where a product can fall back or carry that atom off, or where the whole molecule, if it ignored its neighbours, would fill most sites but leaves within a second, as the further step that uses that state up takes a second or no time. Where r²SCAN+rVV10 has a by-product leave within that second, its calculated exit is the further step, and gives no range. By our own criterion the inhibitor stays where a lone molecule takes the layer's form within 100 s at 100 Pa, and then can't return to the gas within a second. A form that loses an H to a metal, or an acidic one to a bare metallic nitride's N or a metal's adsorbed O (whose hop to the metal is assumed), stays instead unless it's over 0.2 eV uphill in free energy, with that H adsorbed or gone as H₂ at 0.1 Pa, and always where we lack the H's energy. The layer is then taken to be complete, unless heat removes one of its molecules, or takes one over the top of a scission on a metal (other than a β hydrogen's), within a second, which may only thin it, and the precursor then has no rate. Nor has it where a form that wouldn't last crosses such a top, or loses one of two fragments other than H, sooner than it returns to the gas. Otherwise, where no form stays the surface is taken to be clean, though a few molecules may still break there, and where only another form does, whose layer wasn't calculated, the precursor has no rate. A layer is full by our own cut-off on what a further molecule gains, and a missing molecule's site is as it was before the inhibitor came. Further bonds, cross-links and reactions of a molecule's leftover ligands are left out, and only a few sorts of loss were searched. A form that has given off a by-product is assumed not to return, though on a hydroxylated oxide it might, by taking a neighbouring OH's proton.", "the_inhibitor's_fate": {"Mo(110)": {"r²SCAN+rVV10": ["thins or decomposes", "thins or decomposes", "thins or decomposes"], "rev-vdW-DF2": ["thins or decomposes", "thins or decomposes", "thins or decomposes"], "optB88-vdW": ["thins or decomposes", "thins or decomposes", "thins or decomposes"]}, "Si₃N₄": {"r²SCAN+rVV10": ["reacts too slowly to stay", "reacts too slowly to stay", "reacts too slowly to stay"], "rev-vdW-DF2": ["reacts too slowly to stay", "reacts too slowly to stay", "reacts too slowly to stay"], "optB88-vdW": ["reacts too slowly to stay", "reacts too slowly to stay", "reacts too slowly to stay"], "HSE06-D3(BJ)": ["reacts too slowly to stay", "reacts too slowly to stay", "reacts too slowly to stay"], "ωB97M-V": ["reacts too slowly to stay", "reacts too slowly to stay", "reacts too slowly to stay"]}}, "log10_of_the_precursor's_uptake_on_Mo(110)_over_that_on_Si₃N₄": {"without the inhibitor": {"r²SCAN+rVV10": [1.2, 2.2, 3.0], "rev-vdW-DF2": [3.0, 3.8, 4.2], "optB88-vdW": [0.1, 0.8, 1.7], "spread": [2.9, 3.0, 2.5]}}, "at_250_C": {"without the inhibitor": "By r²SCAN+rVV10, on Mo(110) the precursor binds by 6.3 eV and stays, and is assumed to be taken up at every collision, which is an upper limit, as any barrier on its way in is left out. On Mo(110) its bound state already has a bond far longer than in the gas, and so is partly reacted. On Si₃N₄ the precursor is taken up by reacting (N–H* + MoO₂(acac)₂ → N–MoO₂(acac)* + Hacac), at about 10^2 s⁻¹. On Si₃N₄ that reaction may have an easier way than the one that is given, so the rate may be too low. Its calculated uptake is at least tenfold faster on Mo(110) by r²SCAN+rVV10 and rev-vdW-DF2, but within tenfold on the two by optB88-vdW. It's over 1 s⁻¹ on both by all 3 methods."}}, "run_times": {"about": "Measured hours of all the calculations that this pair draws on, most of which other records share. A card is a GPU.", "programs": ["dft", "dft", "PET-MAD-S 1.6.0", "dft-python", "simple-dftd3 1.7"], "r²SCAN+rVV10": {"core_hours": 2854.47}, "rev-vdW-DF2": {"core_hours": 346.69}, "optB88-vdW": {"core_hours": 371.88}, "HSE06-D3(BJ)": {"core_hours": 38.97, "card_hours": 0.07}, "ωB97M-V": {"core_hours": 241.65, "card_hours": 0.14}, "searches, and other runs": {"core_hours": 1080.13, "card_hours": 0.39}}}